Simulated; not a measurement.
{"formula": "BaTi8O16", "space_group": "I-4", "property": "effective masses", "method": {"name": "r²SCAN+U without spin–orbit coupling or phonons, as the bare bands' conductivity masses, averaged over each edge's carriers at 300 K", "program": "The DFT code and BoltzTraP2 26.3.1"}, "notes": ["A carrier's mass is the harmonic mean over directions.", "The distance to the next band is the least at one k-point, among the states within 0.1 eV of the edge.", "The masses are averaged over magnetic domains.", "The moments are held in their order, which a real crystal may have lost at 300 K. Another order, even of nearly the same energy, can halve or double a heavy mass.", "Values are capped at 50 mₑ. A heavier mass is only rough, and the interpolation's noise can make it far too light.", "The calculated cell is nearly 8 copies of a smaller one. That folds the bands, so the next band can be the same one, brought from another wavevector.", "These masses can depend strongly on the U, and with the same U two codes differed by a quarter in one of our tests. Real carriers in such a crystal may hop as small polarons, which are left out.", "The remaining notes are on the crystal's structure and ground state.", "r²SCAN+U can choose the wrong magnetic order, or give one to a crystal that really has none.", "A U can give moments to a compound with one d electron that really has none, as it does the metal SrVO₃, and VO₂, whose ions really pair.", "With a U, an order of the d orbitals can distort a crystal far more than it really does."], "caution": "Some of these results are doubtful; see the notes after them.", "structure": {"cell": {"a": 14.339, "c": 5.965}, "sites": [["Ba", "2a", 0, 0, 0], ["Ba", "2c", 0, 0.5, 0.25], ["Ti", "8g", 0.0876, 0.2332, 0.5001], ["Ti", "8g", 0.0906, 0.7361, 0.7551], ["Ti", "8g", 0.0943, 0.2457, 0.0023], ["Ti", "8g", 0.095, 0.7448, 0.2469], ["O", "8g", 0.0207, 0.6773, 0.9963], ["O", "8g", 0.0229, 0.1778, 0.2453], ["O", "8g", 0.0231, 0.6806, 0.5049], ["O", "8g", 0.0249, 0.1781, 0.7543], ["O", "8g", 0.143, 0.313, 0.2532], ["O", "8g", 0.1453, 0.8182, 0.9866], ["O", "8g", 0.1483, 0.3084, 0.7457], ["O", "8g", 0.1492, 0.812, 0.5129]], "relaxed_in": "r²SCAN+U (U = 1.4 eV on Ti)", "starting_structure": "a calculated one from the Alexandria database"}, "values": {"electron_mass_mₑ": 4.5, "electron_masses_by_direction_mₑ": {"in the ab plane": "over 50", "along c": 1.6}, "electron_density_of_states_mass_mₑ": 10, "effective_density_of_conduction_states_at_300_K_per_cm3": 8.4e+20, "distance_to_the_next_conduction_band_of_its_spin_eV": 0.0, "hole_mass_mₑ": "over 50", "hole_masses_by_direction_mₑ": {"in the ab plane": "over 50", "along c": "over 50"}, "hole_density_of_states_mass_mₑ": 14, "effective_density_of_valence_states_at_300_K_per_cm3": 1.4e+21, "distance_to_the_next_valence_band_of_its_spin_eV": 0.02}, "ground_state": {"method": "r²SCAN+U", "program": "dft", "energy_above_hull_meV_per_atom": 4, "magnetic_order": "antiferromagnetic", "kind_of_order_is_decided_in_this_method": false}, "notes_on_the_results": {"notes": ["Electrons: 61 mₑ in the ab plane and 1.58 along c, with a harmonic mean of 4.51. Their density-of-states mass, with all bands and valleys, is 10.3 mₑ. At the edge's own wavevector, the next band of its spin lies 0.02 eV higher. Among the states within 0.1 eV of the edge, that vertical distance falls to zero.", "Holes: 130 mₑ in the ab plane and 75 along c, with a harmonic mean of 110. Their density-of-states mass, with all bands and valleys, is 14.4 mₑ. At the edge's own wavevector, the next band of its spin lies 0.06 eV lower. Among the states within 0.1 eV of the edge, that vertical distance falls to about 0.02 eV.", "The gap of these bands, 0.56 eV, is well under HSE06's, 1.23, but HSE06 can overstate the gaps of such compounds, so either may be the nearer.", "The real crystal may be a metal, without these band edges.", "The remaining notes are on the crystal's structure and ground state.", "The crystal's relaxation began in space group I4_1/a with 50 atoms in the primitive cell, and didn't keep that symmetry.", "Against the structure on which the magnetic orders were first compared, the lowest one's relaxation shifts atoms by up to 0.07 Å."], "on_the_method": {"known_error": "We have no test on magnets or on bands as narrow as its electrons' and holes', whose masses depend strongly on the functional and the U, and whose real carriers often hop as small polarons."}}, "run_times": {"this_property": ["r²SCAN+U single point with band energies, 8 runs (100 atoms, 96 k-points, spin-polarised): from 8.3 min (bands at 26 k-points) to 28 min (bands at 160 k-points) on 32 vCPUs, summing to 2.3 h.", "BoltzTraP2, band interpolation and Boltzmann transport (100 atoms, 50 bands, 325 irreducible k-points): 9 s on 4 vCPUs (AMD EPYC).", "Together these used 74 vCPU-hours."]}}